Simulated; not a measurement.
{"material": "amorphous SiO₂/largely crystalline HfO₂ with an oxide layer of 75% Ba and 25% Mg", "family": "dipole layers between amorphous silica and largely crystalline hafnia", "design": {"dopant": "Ba", "codopant": "Mg", "share": 25}, "added_cations_1e14_per_cm2": {"Ba": 5.44, "Mg": 1.81}, "method": "Learned potentials made this structure. NEP89 quenched the two films, and PET-MAD relaxed them, and then, with every mass set to 25 u, melted the middle of the stack at 5000 K, held it at 3200 K for 4.5 ps, cooled it to 1400 K in 9 ps and then to 100 K, and relaxed it. r²SCAN at 500 eV (PAW, Γ point, dipole correction) then relaxed it for up to 12 steps, towards 0.12 eV/Å. Atoms tagged 0 stayed where the potentials put them, and those tagged 2 moved as one body. The undoped stacks' and crystalline oxides' values were calculated beforehand in the DFT code, with the same PAW files. A threshold shift is the vacuum step of a blank, which is the same stack with a layer of HfO₂, less this stack's.", "check_against_measurements": "This method missed its check: for six elements, differences between mean shifts were 0.32 V off, where 0.25 was allowed and predicting no change gives 0.44. That supports a large change's direction, and not its size. The other quantities are unchecked. No measured shift was compared for Ba.", "limits": "There is no silicon channel, gate metal or fixed charge, and the layer was put at the interface by hand. The potentials have no explicit long-range electrostatics. PET-MAD's energies favour large dipoles more than r²SCAN's do, so it probably exaggerates differences between layers. The slab's free faces can set its gap. The melt's height is fixed by an assumed volume for each oxide, which the added thickness mostly repeats.", "note": "This is one small glass. Its step scatters from glass to glass by 0.6 to 1.2 V, depending on the layer, so only the mean of many is a prediction. A state's shares are as the DFT code divides it among the atoms, and another division would give other shares.", "zero_of_the_shifts": "The blank only adds HfO₂ to HfO₂, which should shift nothing, yet its vacuum step lies 0.26 ± 0.05 V from that of the stack with no layer, for an unknown cause. So the zero of these shifts is unsure by about that much, and those from the blank were mostly more negative than the measured ones.", "threshold_shift_of_all_cells_V": {"mean": -1.314, "standard_error": 0.082, "cells": 126, "mean_from_the_stack_with_no_layer": -1.048}, "r2SCAN": {"vacuum_step_hafnia_less_silica_eV": -0.82, "slab_gap_eV": 4.153, "highest_filled_state_shares": {"O": 0.93, "Si": 0.0, "Hf": 0.04, "Ba": 0.03, "Mg": 0.0}, "lowest_empty_state_shares": {"O": 0.64, "Si": 0.1, "Hf": 0.04, "Ba": 0.2, "Mg": 0.02}, "threshold_shift_V": -1.107, "largest_force_left_eV_per_angstrom": 0.088, "dopants": {"Ba": {"effective_coordination_number": 5.38, "oxygen_bond_angstrom": 2.705, "share_of_its_oxygens_on_Si": 0.72, "share_of_its_oxygens_on_Hf": 0.34}, "Mg": {"effective_coordination_number": 3.93, "oxygen_bond_angstrom": 1.96, "share_of_its_oxygens_on_Si": 0.5, "share_of_its_oxygens_on_Hf": 0.5}}, "Si_O_Si_bridges": 44, "oxygens_on_one_Si": 10, "O_O_bonds": 0}, "structure_from_the_learned_potentials": {"cell_angstrom": [10.5, 10.5, 29.0], "elements": "O O O O Si O O Si Si Si O O Si O O O O Si Si O O O O O Si Si O Si O O O O O Si Si Si O Si Si Si Si O O O O O O Si O O O O O O O O O O Si Si Si O O Si O O Si O O O Si O O O O O Hf O O Hf O O O O Hf O O O O O O O Hf O Hf O Hf O O Hf O O Hf Hf Hf Hf O Hf Hf O O Hf O O Hf O O O O O O Hf Hf O Hf O O O O O Hf Hf Hf O O Hf O Hf O O Hf O O O Ba Ba O O O O Mg O O O Ba Mg Ba Ba O Ba", "tags": "1011010000011000100100010110010101111111100011011001010111101110100100012111122221221221111122111222111211122112121221212111211212122222122112221111111111111111", "positions_angstrom": [[3.656, 5.038, 15.806], [8.428, 9.501, 7.331], [1.302, 2.311, 9.512], [5.008, 3.085, 16.519], [6.46, 1.243, 5.855], [5.259, 7.808, 10.706], [7.334, 5.438, 5.572], [0.918, 10.482, 6.369], [5.293, 10.36, 8.1], [8.407, 6.592, 6.03], [3.147, 2.494, 5.938], [7.216, 6.369, 10.093], [6.877, 7.843, 10.692], [2.041, 4.934, 5.908], [6.105, 4.55, 7.822], [6.341, 0.931, 7.447], [5.373, 0.138, 9.678], [0.314, 2.493, 8.182], [7.405, 8.448, 8.027], [2.173, 8.904, 12.233], [0.814, 1.424, 7.091], [8.409, 8.034, 5.2], [5.873, 8.886, 7.638], [4.648, 5.218, 10.069], [0.693, 5.272, 6.776], [1.685, 9.533, 13.746], [7.136, 3.084, 11.044], [3.574, 0.929, 5.983], [9.287, 2.164, 8.575], [7.705, 1.139, 10.02], [3.861, 0.274, 7.459], [5.148, 2.656, 9.493], [2.281, 0.068, 5.471], [2.008, 7.257, 12.018], [4.352, 3.702, 15.146], [8.599, 5.596, 10.43], [3.125, 2.712, 14.582], [0.824, 6.133, 9.601], [8.525, 2.651, 10.093], [7.466, 6.406, 12.877], [0.838, 3.166, 10.87], [7.872, 6.982, 7.522], [10.147, 10.115, 5.42], [5.003, 0.852, 5.185], [1.879, 2.775, 12.071], [1.713, 7.23, 10.386], [0.218, 3.897, 7.44], [6.174, 1.677, 10.452], [7.531, 7.964, 12.186], [9.927, 5.966, 6.005], [1.153, 6.205, 8.003], [3.506, 6.553, 12.14], [7.592, 0.254, 5.194], [1.069, 6.591, 13.068], [3.555, 4.084, 7.948], [9.854, 2.579, 11.167], [1.006, 4.704, 10.386], [7.545, 6.543, 14.454], [1.891, 2.223, 13.665], [6.264, 4.364, 6.19], [4.822, 6.29, 11.253], [0.5, 2.636, 14.305], [9.785, 6.605, 9.91], [4.898, 4.13, 8.862], [8.754, 4.259, 9.611], [6.743, 2.852, 5.74], [3.355, 4.049, 6.323], [2.187, 0.625, 13.484], [0.94, 9.397, 7.573], [4.732, 4.597, 5.634], [8.635, 9.6, 5.722], [7.611, 8.789, 9.612], [4.383, 9.523, 22.0], [8.066, 9.505, 18.113], [0.1, 9.791, 18.586], [5.676, 4.041, 19.387], [9.51, 4.233, 18.542], [7.152, 0.776, 23.76], [1.854, 9.521, 21.794], [0.612, 2.523, 23.382], [7.151, 7.779, 23.771], [0.114, 2.301, 18.542], [7.151, 4.272, 23.766], [4.708, 4.277, 23.808], [9.292, 2.594, 15.294], [4.708, 7.771, 23.811], [4.387, 2.525, 21.995], [5.732, 7.908, 19.696], [8.305, 0.756, 20.166], [8.136, 5.992, 18.167], [3.058, 4.356, 20.087], [0.517, 7.734, 19.905], [5.857, 2.524, 23.388], [9.63, 9.522, 22.003], [4.136, 4.395, 17.951], [0.152, 5.973, 18.175], [6.827, 2.44, 19.697], [4.71, 0.775, 23.811], [7.103, 6.032, 21.81], [5.855, 9.523, 23.392], [0.494, 4.293, 19.965], [3.052, 7.738, 20.18], [9.29, 0.779, 18.256], [0.606, 6.024, 23.384], [1.813, 2.672, 19.645], [1.771, 9.398, 19.684], [2.857, 2.82, 17.993], [3.269, 7.773, 22.279], [5.851, 6.024, 23.392], [8.186, 4.303, 20.146], [7.887, 2.201, 14.119], [8.516, 7.775, 22.293], [5.358, 3.938, 13.962], [7.101, 9.525, 21.806], [6.759, 5.98, 19.583], [4.386, 6.025, 21.992], [9.964, 4.277, 23.813], [8.067, 2.563, 18.161], [1.905, 7.776, 23.758], [9.447, 7.653, 16.453], [9.632, 6.027, 21.998], [1.614, 6.017, 19.675], [6.888, 9.572, 19.71], [2.556, 0.786, 20.099], [3.272, 4.274, 22.276], [5.116, 8.647, 16.784], [5.812, 0.738, 19.292], [1.858, 2.526, 21.794], [8.228, 7.75, 20.129], [1.905, 4.27, 23.751], [4.257, 7.738, 18.299], [3.274, 0.774, 22.277], [8.52, 4.275, 22.291], [9.965, 0.775, 23.811], [9.634, 2.527, 21.999], [0.61, 9.521, 23.384], [2.841, 9.21, 18.066], [8.522, 0.774, 22.288], [1.905, 0.771, 23.748], [5.457, 6.051, 17.963], [9.516, 7.82, 18.481], [1.856, 6.03, 21.798], [9.963, 7.772, 23.815], [7.107, 2.529, 21.805], [8.442, 9.431, 14.888], [4.726, 7.15, 14.768], [9.314, 4.318, 16.345], [0.116, 9.5, 13.883], [8.569, 5.513, 12.084], [2.88, 6.134, 18.05], [8.345, 6.038, 16.19], [5.95, 5.969, 12.401], [2.61, 8.812, 14.842], [9.37, 0.901, 16.279], [3.258, 0.534, 10.93], [6.475, 2.758, 12.944], [10.098, 9.883, 9.505], [3.954, 0.574, 16.806], [5.445, 1.386, 11.88], [1.186, 6.516, 15.634]]}, "structure_after_r2SCAN": {"cell_angstrom": [10.5, 10.5, 29.0], "elements": "O O O O Si O O Si Si Si O O Si O O O O Si Si O O O O O Si Si O Si O O O O O Si Si Si O Si Si Si Si O O O O O O Si O O O O O O O O O O Si Si Si O O Si O O Si O O O Si O O O O O Hf O O Hf O O O O Hf O O O O O O O Hf O Hf O Hf O O Hf O O Hf Hf Hf Hf O Hf Hf O O Hf O O Hf O O O O O O Hf Hf O Hf O O O O O Hf Hf Hf O O Hf O Hf O O Hf O O O Ba Ba O O O O Mg O O O Ba Mg Ba Ba O Ba", "tags": "1011010000011000100100010110010101111111100011011001010111101110100100012111122221221221111122111222111211122112121221212111211212122222122112221111111111111111", "positions_angstrom": [[3.223, 4.982, 15.674], [8.428, 9.501, 7.331], [1.282, 2.309, 9.517], [4.596, 3.1, 16.579], [6.46, 1.243, 5.855], [5.178, 7.794, 10.624], [7.334, 5.438, 5.572], [0.918, 10.482, 6.369], [5.293, 10.36, 8.1], [8.407, 6.592, 6.03], [3.147, 2.494, 5.938], [7.172, 6.377, 10.03], [6.794, 7.836, 10.628], [2.041, 4.934, 5.908], [6.105, 4.55, 7.822], [6.341, 0.931, 7.447], [5.365, 0.138, 9.678], [0.314, 2.493, 8.182], [7.405, 8.448, 8.027], [1.996, 8.926, 12.114], [0.814, 1.424, 7.091], [8.409, 8.034, 5.2], [5.873, 8.886, 7.638], [4.569, 5.208, 10.05], [0.693, 5.272, 6.776], [1.487, 9.499, 13.632], [7.072, 3.105, 10.985], [3.574, 0.929, 5.983], [9.287, 2.164, 8.575], [7.681, 1.144, 10.022], [3.861, 0.274, 7.459], [5.116, 2.645, 9.462], [2.281, 0.068, 5.471], [1.918, 7.272, 11.95], [4.082, 3.689, 15.145], [8.555, 5.615, 10.398], [3.032, 2.57, 14.497], [0.791, 6.131, 9.583], [8.49, 2.661, 10.082], [7.325, 6.4, 12.804], [0.789, 3.178, 10.856], [7.872, 6.982, 7.522], [10.147, 10.115, 5.42], [5.003, 0.852, 5.185], [1.814, 2.791, 12.058], [1.72, 7.215, 10.313], [0.218, 3.897, 7.44], [6.141, 1.684, 10.437], [7.39, 7.959, 12.14], [9.927, 5.966, 6.005], [1.153, 6.205, 8.003], [3.43, 6.61, 12.128], [7.592, 0.254, 5.194], [0.931, 6.582, 12.933], [3.555, 4.084, 7.948], [9.812, 2.585, 11.155], [0.968, 4.702, 10.358], [7.32, 6.558, 14.368], [1.744, 2.189, 13.616], [6.264, 4.364, 6.19], [4.711, 6.304, 11.21], [0.381, 2.625, 14.29], [9.755, 6.612, 9.89], [4.898, 4.13, 8.862], [8.716, 4.268, 9.596], [6.743, 2.852, 5.74], [3.355, 4.049, 6.323], [1.958, 0.591, 13.387], [0.94, 9.397, 7.573], [4.732, 4.597, 5.634], [8.635, 9.6, 5.722], [7.587, 8.8, 9.608], [3.698, 9.542, 21.811], [7.448, 9.53, 17.917], [-0.542, 9.841, 18.461], [5.049, 4.083, 19.293], [8.91, 4.225, 18.398], [6.467, 0.796, 23.57], [1.169, 9.541, 21.604], [-0.073, 2.543, 23.193], [6.466, 7.798, 23.582], [-0.518, 2.293, 18.404], [6.466, 4.291, 23.577], [4.023, 4.297, 23.619], [9.086, 2.605, 15.148], [4.023, 7.791, 23.622], [3.702, 2.545, 21.806], [5.083, 7.925, 19.592], [7.625, 0.77, 19.978], [7.526, 6.011, 17.962], [2.423, 4.371, 19.887], [-0.117, 7.763, 19.732], [5.172, 2.543, 23.199], [8.945, 9.542, 21.814], [3.525, 4.403, 17.87], [-0.475, 5.989, 18.024], [6.181, 2.457, 19.506], [4.024, 0.795, 23.622], [6.418, 6.051, 21.621], [5.17, 9.542, 23.202], [-0.124, 4.3, 19.798], [2.399, 7.756, 19.995], [8.636, 0.798, 18.076], [-0.079, 6.043, 23.195], [1.188, 2.673, 19.447], [1.139, 9.427, 19.49], [2.206, 2.852, 17.779], [2.583, 7.793, 22.09], [5.166, 6.044, 23.202], [7.552, 4.328, 19.962], [7.776, 2.313, 13.864], [7.83, 7.795, 22.104], [5.187, 4.004, 14.062], [6.416, 9.544, 21.617], [6.158, 6.009, 19.405], [3.7, 6.045, 21.802], [9.279, 4.297, 23.624], [7.449, 2.578, 17.991], [1.22, 7.796, 23.568], [9.018, 7.728, 16.31], [8.946, 6.046, 21.809], [0.975, 6.037, 19.49], [6.237, 9.586, 19.506], [1.943, 0.801, 19.9], [2.586, 4.294, 22.087], [4.627, 8.702, 16.793], [5.161, 0.758, 19.08], [1.173, 2.546, 21.604], [7.577, 7.77, 19.933], [1.22, 4.29, 23.562], [3.633, 7.749, 18.189], [2.588, 0.793, 22.088], [7.834, 4.295, 22.102], [9.28, 0.794, 23.622], [8.949, 2.547, 21.81], [-0.075, 9.541, 23.194], [2.17, 9.172, 17.852], [7.837, 0.794, 22.099], [1.22, 0.791, 23.558], [4.826, 6.077, 17.825], [8.913, 7.876, 18.326], [1.17, 6.05, 21.609], [9.277, 7.791, 23.626], [6.422, 2.549, 21.616], [8.166, 9.454, 14.652], [4.543, 7.042, 14.828], [8.918, 4.287, 16.21], [-0.082, 9.436, 13.779], [8.482, 5.541, 12.051], [2.258, 6.146, 17.865], [8.036, 6.035, 16.072], [5.843, 5.902, 12.314], [2.408, 8.755, 14.705], [8.9, 0.909, 16.112], [3.202, 0.551, 10.901], [6.269, 2.916, 12.874], [10.071, 9.921, 9.507], [3.459, 0.57, 16.734], [5.371, 1.43, 11.854], [0.814, 6.63, 15.527]]}, "run_times": ["melt and quench of 2 cells with the learned potential PET-MAD, 64 runs (160 atoms): 1,938 to 5,224 s each on 4 vCPUs (AMD EPYC, Intel Xeon).", "r²SCAN relaxation, 127 runs (160 atoms): 118 to 1,087 s each on 16 vCPUs (AMD EPYC, Intel Xeon).", "HSE06 single point, 4 runs (160 atoms): 480 to 941 s each on 16 vCPUs (AMD EPYC, Intel Xeon)."]}